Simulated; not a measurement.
{"formula": "CmCuZnP2", "space_group": "P3m1", "property": "orbital make-up of the electronic states", "method": {"name": "r²SCAN, with Löwdin's projections of the states", "program": "our DFT code", "known_error": "In our tests on 61 crystals, our DFT code and VASP agreed within 0.05 eV on a centre and 1 point on a share nine times in ten, but another choice of orbitals often changes a share by 10 to 60% of itself, and typically moves a centre by 0.1 eV, or by 0.3 for an early metal's d and 0.7 for a metal's p."}, "notes": ["Our DFT code projects the states on free atoms' orbitals, made orthogonal by Löwdin's method, and our own script averages over energy, so counts and shares are approximate.", "A shell's centre is the mean energy of the middle 80% of its filled states, over all its element's atoms, and its marks are the means around their 10% and 90% points. Its count includes its share of the bonds, so a formally empty shell has one too.", "In our tests against measurement (in arXiv:1505.05245 and arXiv:2007.11150), r²SCAN put the d states of Zn and Cd 1.6 to 3.2 eV too high.", "Energies are from the Fermi level, and states are counted down to −12 eV, or −17 for Cm 6d, Zn 3d and P 3p. A shell may have gaps between its marks, so its centre is a mean and needn't be a level. Weight in a distant band can pull a mark far out, and the centre too.", "In reality the 5f states of Cm are much changed by spin–orbit coupling and by correlation, which are left out, so their figures are only a rough guide.", "Densities of states are of both spins, and are converged to about 5%, except beside narrow peaks and in dips. Those at the Fermi level are averaged over about 0.1 eV, so beside a steep edge they take in its tail.", "The rest of the states lies in shells that aren't named, such as most elements' outer s, or in no orbital, as between the atoms. Most metals' empty p shells aren't projected on, so their neighbours' counts and shares take in part of that weight.", "The d shell of Cm is wide enough to take in part of the neighbours' states, so its weight in the filled states and at the Fermi level can be too high.", "The remaining notes are on the crystal's structure and ground state.", "Nearly all the compounds of Cm from which the hull is built are copies of like elements' compounds, so a missing competing phase is likelier than usual.", "r²SCAN can choose the wrong magnetic order in a metal."], "caution": "The crystal's structure or ground state is in some doubt; see the notes after the results.", "values": {"filled_shells": {"Cm 6d": {"electrons_per_atom": 2.3, "centre_eV": null, "lower_mark_eV": null, "upper_mark_eV": -1.5}, "Cm 5f": {"electrons_per_atom": 7.1, "centre_eV": -3.87, "lower_mark_eV": -4.3, "upper_mark_eV": -3.3}, "Cu 3d": {"electrons_per_atom": 9.7, "centre_eV": -3.43, "lower_mark_eV": -4.6, "upper_mark_eV": -2.0}, "Zn 3d": {"electrons_per_atom": 10.0, "centre_eV": -8.25, "lower_mark_eV": -8.4, "upper_mark_eV": -7.8}, "P 3p": {"electrons_per_atom": 4.2, "centre_eV": -3.89, "lower_mark_eV": -6.5, "upper_mark_eV": -1.5}}, "states_at_the_fermi_level_per_eV_per_atom": 0.037, "mean_states_per_eV_per_atom_in_ranges_from_the_fermi_level": {"−1.5 to 0 eV": 0.21, "−0.3 to 0 eV": 0.022, "0 to 0.3 eV": 0.072, "0 to 1.5 eV": 0.95}, "shares_at_the_fermi_level_percent": {"Cm 6d": 41, "P 3p": 34, "Cu 3d": 12, "Cm 5f": 2, "Zn 3d": 1, "the rest": 11}, "states_at_the_fermi_level_per_eV_per_atom_of_its_element": {"Cm 6d": 0.075, "Cm 5f": 0.004, "Cu 3d": 0.022, "Zn 3d": 0.001, "P 3p": 0.031}}, "structure": {"cell": {"a": 3.982, "c": 6.606}, "sites": [["Cm", "1a", 0, 0, 0], ["Cu", "1b", "1/3", "2/3", 0.3475], ["Zn", "1c", "2/3", "1/3", 0.6094], ["P", "1b", "1/3", "2/3", 0.7253], ["P", "1c", "2/3", "1/3", 0.2467]], "relaxed_in": "r²SCAN", "starting_structure": "a guess, made by putting other elements into another crystal's structure, with its cell estimated from like compounds, by learned potentials and a fit to DFT's volumes"}, "ground_state": {"method": "r²SCAN", "program": "our DFT code", "energy_above_hull_meV_per_atom": 0, "magnetic_order": "ferromagnetic", "kind_of_order_is_decided_in_this_method": false}, "notes_on_the_results": {"notes": ["Part of Cm 6d lies far down, among the s bands, which pull its lower mark down to −11.2 eV, and can pull its centre too, which comes out at −4.48 eV, so neither is given as a value.", "Within 1.5 eV of the Fermi level the density of states, per eV and atom and averaged over about 0.1 eV, is highest (2.57) at +1.35 eV. Within 1.5 eV of the Fermi level it is lowest (0.021) at −0.15 eV.", "The remaining notes are on the crystal's structure and ground state.", "The magnetic order is undecided, since the lowest states are too close to rank with confidence.", "The gap depends on the order: in r²SCAN and on the same k-points, another state, with opposed spins and no net moment, has a gap of 0.25 eV."]}, "run_times": {"this_property": ["Our DFT code, r²SCAN single point with density of states (5 atoms, 600 k-points, 3,610-point k-mesh for the density of states, spin-polarised): 74 s on 16 vCPUs (Intel Xeon)."]}}